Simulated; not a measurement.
{"formula": "YbPb3", "space_group": "Pm-3m", "property": "relaxed structure and formation energy", "method": {"name": "r²SCAN", "program": "dft", "known_error": "On alloys and other crystals with few anions or none in our tests, it missed measured formation enthalpies by 0.05 eV per atom and volumes by 1.5% on average."}, "notes": ["A learned potential took the relaxation's first steps, and DFT finished it. No distortion of lower symmetry was looked for, except any that an order of spins or orbitals brings, so the crystal may be unstable against one.", "The values with spin–orbit coupling rest on a further run, with no atom moved. All the others leave it out.", "The hull is built from a list of measured and predicted phases of these elements, in the same method. Most of those were relaxed by a learned potential and then loosely by DFT, which in a few left the potential's cell as it was.", "Without spin–orbit coupling, which lowers free atoms of Tl, Pb, Bi and Po, the cohesive energy is too high.", "The states at the Fermi level are averaged over about 0.1 eV.", "The formation energy is relative to fcc Yb and fcc Pb.", "r²SCAN binds trivalent Yb too weakly, by about 0.6 eV for each Yb atom beyond its usual error, and divalent YbCl₂ by 0.4, in our tests against measurement. It also puts Yb's filled 4f levels too high, which narrows the gap of a compound of divalent Yb or closes it."], "values": {"formation_energy_eV_per_atom": -0.413, "energy_above_hull_meV_per_atom": 0, "cohesive_energy_eV_per_atom": 3.03, "band_gap_eV": 0.0, "states_at_fermi_level_per_eV_per_atom": 0.27, "unenhanced_sommerfeld_coefficient_mJ_per_K2_per_mol_of_atoms": 0.64, "density_g_per_cm3": 11.45, "volume_Å3_per_atom": 28.81, "magnetic_order": "none", "formation_energy_with_spin_orbit_eV_per_atom": -0.417, "band_gap_with_spin_orbit_eV": 0.0, "states_at_fermi_level_with_spin_orbit_per_eV_per_atom": null, "dimensions_of_bonding": 3, "is_polar": false, "nearest_neighbours_Å": {"Yb–Pb": 3.44}, "neighbours": {"Yb": "12 Pb at 3.44 Å [cuboctahedron]", "Pb": "4 Yb at 3.44 Å and 8 Pb at 3.44 Å [cuboctahedron]"}, "lowest_mixture_of_other_formulas": [{"formula": "YbPb2", "space_group": "I4_1/amd", "share_of_atoms": 0.75, "formation_energy_eV_per_atom": -0.468, "structure_is_by_analogy": true}, {"formula": "Pb", "share_of_atoms": 0.25}], "energy_above_that_mixture_meV_per_atom": -62}, "measured": ["Measured at an unlisted temperature: a = 4.867 Å (Dopovidi Akademii Nauk Ukrains'koi RSR, page 1070, 1964; COD 1538901). The relaxed volume is 0.1% smaller.", "The measured melting point is 1013 K, by differential thermal analysis (McMasters and Gschneidner, 1968).", "Measured: band gap 0 eV (L1_2, a metal, no gap).", "Measured: formation enthalpy -154 kJ/mol (300 K, calorimetry).", "Measured: formation enthalpy -152.4 kJ/mol, or -0.3949 eV/atom (298 K, Knudsen effusion mass spectrometry).", "Measured: volume 28.82 Å³/atom (diffraction)."], "structure": {"cell": {"a": 4.866}, "sites": [["Yb", "1a", 0, 0, 0], ["Pb", "3c", 0, 0.5, 0.5]], "relaxed_in": "r²SCAN", "before_relaxation": {"source": "a measured one from the Crystallography Open Database", "space_group": "Pm-3m", "cell": {"a": 4.867}, "sites": [["Yb", "1a", 0, 0, 0], ["Pb", "3c", 0, 0.5, 0.5]]}}, "notes_on_the_results": {"notes": ["Learned potentials relaxed some other structures of this formula and put them higher, and DFT didn't calculate them. The nearest is in space group I4/mmm, and is estimated to lie about 90 meV per atom higher.", "The relaxed crystal is itself among the listed phases, one from the Materials Project, and the Materials Project or the COD lists a sample in its space group.", "No lower state came from starting with parallel or opposed spins.", "Its electrons could fill whole bands, but these overlap the next by at least 1.96 eV.", "No value is given for the states at the Fermi level with spin–orbit coupling, since the states vary too steeply with energy there for an average to describe them."]}, "run_times": {"relaxation_and_ground_state": ["r²SCAN single point, 10 runs: from 4 s (4 atoms, 7×7×7 k-mesh, light settings) to 40 s (8 atoms, 250 k-points, spin-polarised, light settings) on 4 vCPUs, summing to 2.4 min.", "r²SCAN relaxation, 2 runs (4 atoms): 23 s (500 k-points, 5 steps) and 41 s (2,048 k-points, 3 steps) on 4 vCPUs (Intel Xeon).", "r²SCAN single point with band energies (4 atoms, 500 k-points, bands at 85 k-points): 10 s on 4 vCPUs (AMD EPYC).", "r²SCAN single point with density of states (4 atoms, 1,372 k-points): 13 s on 4 vCPUs (AMD EPYC).", "r²SCAN+SOC single point with density of states (4 atoms, 1,372 k-points): 22 s on 16 vCPUs (AMD EPYC).", "Together these used 21 vCPU-minutes."]}}